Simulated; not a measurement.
{"formula": "PtAu2Zn3", "space_group": "C2/c", "property": "orbital make-up of the electronic states", "method": {"name": "r²SCAN, with Löwdin's projections of the states", "program": "our DFT code", "known_error": "In our tests on 61 crystals, our DFT code and VASP agreed within 0.05 eV on a centre and 1 point on a share nine times in ten, but another choice of orbitals often changes a share by 10 to 60% of itself, and typically moves a centre by 0.1 eV, or by 0.3 for an early metal's d and 0.7 for a metal's p."}, "notes": ["Our DFT code projects the states on free atoms' orbitals, made orthogonal by Löwdin's method, and our own script averages over energy, so counts and shares are approximate.", "A shell's centre is the mean energy of the middle 80% of its filled states, over all its element's atoms, and its marks are the means around their 10% and 90% points. Its count includes its share of the bonds, so a formally empty shell has one too.", "In our tests against measurement (in arXiv:1505.05245 and arXiv:2007.11150), r²SCAN put the d states of Zn and Cd 1.6 to 3.2 eV too high.", "Energies are from the Fermi level, and states are counted down to −12 eV, or −17 for Zn 3d. A shell may have gaps between its marks, so its centre is a mean and needn't be a level. Weight in a distant band can pull a mark far out, and the centre too.", "Densities of states are of both spins, and are converged to about 5%, except beside narrow peaks and in dips. Those at the Fermi level are averaged over about 0.1 eV, so beside a steep edge they take in its tail.", "These states are calculated without spin–orbit coupling, which would split Au 5d and Pt 5d."], "caution": "Some of these results are doubtful; see the notes after them.", "structure": {"cell": {"a": 13.826, "b": 5.33, "c": 5.013, "beta": 97.34}, "sites": [["Pt", "4e", 0, 0.141, 0.25], ["Au", "8f", 0.1707, 0.3779, 0.0983], ["Zn", "4e", 0, 0.6381, 0.25], ["Zn", "8f", 0.1571, 0.1176, 0.5881]], "relaxed_in": "r²SCAN", "starting_structure": "a calculated one from the Alexandria database"}, "values": {"filled_shells": {"Pt 5d": {"electrons_per_atom": 9.4, "centre_eV": -3.15, "lower_mark_eV": -5.9, "upper_mark_eV": -1.5}, "Au 5d": {"electrons_per_atom": 9.8, "centre_eV": -4.95, "lower_mark_eV": -7.0, "upper_mark_eV": -3.1}, "Zn 3d": {"electrons_per_atom": 10.0, "centre_eV": -7.58, "lower_mark_eV": -8.1, "upper_mark_eV": -6.6}}, "states_at_the_fermi_level_per_eV_per_atom": 0.29, "mean_states_per_eV_per_atom_in_ranges_from_the_fermi_level": {"−1.5 to 0 eV": 0.34, "−0.3 to 0 eV": 0.29, "0 to 0.3 eV": 0.27, "0 to 1.5 eV": 0.19}, "shares_at_the_fermi_level_percent": {"Pt 5d": 14, "Au 5d": 7, "Zn 3d": 1, "the rest": 78}, "states_at_the_fermi_level_per_eV_per_atom_of_its_element": {"Pt 5d": 0.25, "Au 5d": 0.057, "Zn 3d": 0.008}}, "ground_state": {"method": "r²SCAN", "program": "our DFT code", "energy_above_hull_meV_per_atom": 50, "magnetic_order": "none"}, "notes_on_the_results": {"notes": ["Within 1.5 eV of the Fermi level the density of states, per eV and atom and averaged over about 0.1 eV, is highest (0.50) at the lower end of that range. Within 1.5 eV of the Fermi level it is lowest (0.15) at +0.90 eV.", "The rest of the states lies in shells that aren't named, such as most elements' outer s, or in no orbital, as between the atoms. At the Fermi level it is so large that the named shells are a poor description. Most metals' empty p shells aren't projected on, so their neighbours' counts and shares take in part of that weight."]}, "run_times": {"this_property": ["Our DFT code, r²SCAN single point with density of states (12 atoms, 7×7×7 k-mesh, 13×13×13 k-mesh for the density of states): 71 s on 16 vCPUs (Intel Xeon)."]}}